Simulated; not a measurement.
{"film": "amorphous In–Ga–Zn oxide (In:Ga:Zn = 2:1:1)", "defect": "an oxygen vacancy", "method": "Plane-wave PAW DFT in VASP 6.6.1, with the potentials In_d, Ga_d_GW, Zn, O and H, at 450 eV, in a periodic amorphous cell of about 72 metal atoms, made self-consistent at the one k-point (¼, ¼, ¼). Each run begins with a rough one in PBEsol, which in a charged cell gives a BRMIX warning, as it starts from neutral atoms. Every run is a single point at a structure that r²SCAN relaxed in our DFT code, in a cell that a learned potential had quenched. A defect's structure is a minimum from a search about one site. It needn't be the lowest there, nor its charge the stable one. The cell has one defect for about 100 O, and a uniform background cancels any charge. Its O are matched to the perfect film's by the least movement, which also names any vacant site, and a distance from the defect is from the nearest of that site and its H. r²SCAN and LAK are meta-GGAs, and HSE06 is a screened hybrid. A hyperfine coupling, as ESR or ENDOR sees it, is between the cell's one unpaired electron and a nucleus, with the atoms at rest, scalar relativity and no spin–orbit coupling. It has an isotropic (Fermi contact) part and a dipolar one, and its principal values include both. The core's polarisation is included for O, and left out for the metals. The nuclear g-factors are 5.586 for ¹H, −0.758 for ¹⁷O, 1.231 for ¹¹⁵In, 1.344 for ⁶⁹Ga and 0.350 for ⁶⁷Zn, from PySCF's table. An atom's spin is that within its own sphere, so the atoms' spins add up to less than one, and H's small sphere holds only about 37% of a neutral H atom's. The spread is the share of the atoms over which the spin lies, by the participation ratio of their spins' sizes. The pattern's standard deviation is that in field of all the ESR lines together, resolved splittings included, from the couplings of all the cell's In, Ga and H, taken as those isotopes, over all directions, at a g of 2 and in a much greater field. It isn't one line's width, and where one nucleus gives most of it, ESR may see separate lines. In, Ga and Zn count as bonded to O within 2.65, 2.35 and 2.5 Å, and to H within 2.45, 2.2 and 2.25, and H to O within 1.3.", "film's_making": "The film is modelled by 8 cubic, periodic and stoichiometric cells of 171 atoms, with no surface and no hydrogen of their own. A learned potential cooled each from a melt, at 10 K/ps from 1,900 to 700 K, at no pressure. r²SCAN relaxed the cells to zero pressure, though a cube keeps a shear stress of about 1 GPa, and aged them: it put a vacancy (neutral, and +2) or a proton at each O, or a hydride beside each metal atom, relaxed, undid that and relaxed again, and kept any form that was over 0.04 eV lower with no O–O or metal–metal bond. A wider search can still find lower ones. A sputtered or ALD film isn't made so, and its structure may differ.", "known_errors": "Such a form is almost never the stable one, and many sites have none. Of about 2,100, 99% lay over the mean of the two neighbouring charges in HSE06, and a neutral H atom by 1.7 to 3.2 eV. In eight small radicals in r²SCAN, each element's largest principal values were on average within 3% of those of PySCF with all electrons. In another, whose spin lies in a p orbital of O, r²SCAN's isotropic part there was 50% too large, and HSE06's 4%. At a Zn with spin in its d shell, the core's term that is left out can exceed the isotropic coupling. In six defects' cells in r²SCAN, four k-points moved the largest isotropic coupling by at most 3%, though in three the gap closed, so a larger cell, which wasn't tried, might not hold the electron so. LAK's and HSE06's values are at r²SCAN's structure, and would differ at their own. No second code has repeated a film.", "lab_check": "Against the largest principal values at ten nuclei, of interstitial Zn in ZnSe, H in CaF₂, muonium in MgO and the radicals ZnH, GaO and InO, HSE06's median miss was 5%, with eight within 30%, which passes our bars of 15% and three quarters. r²SCAN's was 5%, and LAK's 6%. But the only Ga and In among them, in GaO and InO, were 46 and 68% too small in HSE06, 30 and 44% in r²SCAN, and 10 and 12% in LAK. We found no measured coupling of a vacancy, or in a film.", "series": "Hyperfine couplings: oxygen vacancies in amorphous In–Ga–Zn oxide (In:Ga:Zn = 2:1:1)", "cell": {"name": "cell 8, site 120", "atoms_with_no_defect": "In36 Ga18 Zn18 O99", "side_Å": 12.94, "film's_density_g/cm³": 6.1}, "charge": "+1", "metals_about_the_vacant_site_in_the_perfect_film": "InGa2", "atoms_within_4_Å_of_the_defect_or_described_below,_by_their_numbers_in_this_cell,_xyz_in_Å": "the vacant site: 0.00 0.00 0.00; Ga 37: 1.73 -0.16 0.22; In 23: -0.90 1.19 1.37; O 137: -1.89 0.72 -0.50; Ga 40: -1.26 -0.35 -1.83; O 162: 1.92 0.91 -1.33; O 142: -1.00 -2.06 -1.24; O 84: 2.09 -1.96 -0.18; O 145: 0.71 2.58 1.18; O 92: -2.27 -0.39 1.90; O 116: -0.28 3.03 -1.39; Zn 55: -3.29 -0.71 0.21; O 76: -0.46 0.29 -3.35; O 87: 3.24 0.47 1.00; Zn 67: -2.09 2.89 -0.67; In 16: 0.92 -3.14 -1.55; In 9: 0.86 2.07 -2.91; O 123: 1.31 -0.66 3.37; O 149: -0.56 1.75 3.44; Zn 70: 2.81 -0.23 -2.73; O 132: -2.69 2.57 1.26; Ga 49: 0.76 3.87 -0.13; O 161: 1.75 -1.82 -3.07; In 3: 3.83 1.94 -0.87; In 24: 4.05 -2.53 0.56", "electrons": "one more than O²⁻, OH⁻, H⁻ and H₂ need", "spin's_spread": {"r²SCAN": 0.045, "LAK": 0.044, "HSE06": 0.039}, "atom_with_the_most_spin_in_its_sphere": {"r²SCAN": "Ga 37", "LAK": "Ga 37", "HSE06": "Ga 37"}, "nuclei,_which_are_any_H_and_the_atoms_with_the_most_spin_or_contact_density": [{"nucleus": "⁶⁹Ga of atom 37", "neighbours": "O at 1.81, 1.88 and 1.90 Å; nearest metal Zn at 3.14 Å", "from_the_defect_Å": 1.75, "in_the_perfect_film": "O at 1.81, 1.82, 1.89 and 1.89 Å; nearest metal Zn at 3.11 Å", "moved_from_there_Å": 0.18, "spin_in_s,_p_and_d": {"r²SCAN": "0.089 0.105 0.005", "LAK": "0.093 0.104 0.004", "HSE06": "0.093 0.107 0.007"}, "isotropic_coupling_MHz": {"r²SCAN": 1706, "LAK": 1805, "HSE06": 1744}, "principal_values_MHz": {"r²SCAN": [1638, 1640, 1840], "LAK": [1732, 1734, 1949], "HSE06": [1673, 1676, 1883]}}, {"nucleus": "¹¹⁵In of atom 23", "neighbours": "O at 2.13, 2.16, 2.17, 2.17 and 2.26 Å; nearest metal Zn at 2.91 Å", "from_the_defect_Å": 2.03, "in_the_perfect_film": "O at 2.11, 2.12, 2.18, 2.23, 2.29 and 2.29 Å; nearest metal In at 3.15 Å", "moved_from_there_Å": 0.31, "spin_in_s,_p_and_d": {"r²SCAN": "0.026 0.026 0.011", "LAK": "0.025 0.028 0.011", "HSE06": "0.031 0.028 0.011"}, "isotropic_coupling_MHz": {"r²SCAN": 782, "LAK": 688, "HSE06": 845}, "principal_values_MHz": {"r²SCAN": [744, 751, 851], "LAK": [648, 654, 763], "HSE06": [803, 810, 921]}}, {"nucleus": "¹⁷O of atom 84", "neighbours_(and_how_many_O_each_metal_has)": "Ga at 1.88 Å (3 O), In at 2.15 Å (6 O), In at 2.16 Å (5 O)", "from_the_defect_Å": 2.87, "in_the_perfect_film": "Ga at 1.89 Å (4 O), In at 2.12 Å (5 O), In at 2.12 Å (6 O)", "moved_from_there_Å": 0.1, "spin_in_s,_p_and_d": {"r²SCAN": "0.005 0.038 0.000", "LAK": "0.006 0.044 0.000", "HSE06": "0.006 0.037 0.000"}, "isotropic_coupling_MHz": {"r²SCAN": -48.6, "LAK": -49.9, "HSE06": -47.6}, "principal_values_MHz": {"r²SCAN": [-40.6, -41.0, -64.3], "LAK": [-41.6, -41.8, -66.2], "HSE06": [-39.5, -40.0, -63.2]}}, {"nucleus": "¹⁷O of atom 162", "neighbours_(and_how_many_O_each_metal_has)": "Ga at 1.90 Å (3 O), Zn at 2.02 Å (4 O), In at 2.21 Å (6 O), In at 2.22 Å (6 O)", "from_the_defect_Å": 2.51, "in_the_perfect_film": "Ga at 1.89 Å (4 O), Zn at 2.01 Å (4 O), In at 2.11 Å (6 O), In at 2.23 Å (6 O)", "moved_from_there_Å": 0.28, "spin_in_s,_p_and_d": {"r²SCAN": "0.005 0.039 0.000", "LAK": "0.005 0.043 0.000", "HSE06": "0.005 0.037 0.000"}, "isotropic_coupling_MHz": {"r²SCAN": -44.6, "LAK": -46.2, "HSE06": -45.8}, "principal_values_MHz": {"r²SCAN": [-36.6, -36.7, -60.4], "LAK": [-37.9, -38.2, -62.6], "HSE06": [-37.9, -38.2, -61.4]}}, {"nucleus": "¹¹⁵In of atom 24", "neighbours": "O at 2.08, 2.13, 2.16, 2.19 and 2.19 Å; nearest metal Zn at 3.12 Å", "from_the_defect_Å": 4.81, "in_the_perfect_film": "O at 2.07, 2.10, 2.12, 2.21 and 2.22 Å; nearest metal Zn at 3.15 Å", "moved_from_there_Å": 0.06, "spin_in_s,_p_and_d": {"r²SCAN": "0.004 0.002 0.000", "LAK": "0.004 0.002 0.000", "HSE06": "0.004 0.002 0.000"}, "isotropic_coupling_MHz": {"r²SCAN": 120, "LAK": 100, "HSE06": 102}, "principal_values_MHz": {"r²SCAN": [117, 118, 126], "LAK": [97, 98, 106], "HSE06": [99, 100, 107]}}, {"nucleus": "¹¹⁵In of atom 3", "neighbours": "O at 2.18, 2.21, 2.27, 2.32, 2.34 and 2.45 Å; nearest metal Zn at 3.03 Å", "from_the_defect_Å": 4.38, "in_the_perfect_film": "O at 2.11, 2.17, 2.18, 2.33, 2.36 and 2.43 Å; nearest metal Zn at 3.02 Å", "moved_from_there_Å": 0.3, "spin_in_s,_p_and_d": {"r²SCAN": "0.004 0.001 0.000", "LAK": "0.004 0.001 0.000", "HSE06": "0.004 0.001 0.000"}, "isotropic_coupling_MHz": {"r²SCAN": 135, "LAK": 104, "HSE06": 125}, "principal_values_MHz": {"r²SCAN": [134, 134, 138], "LAK": [102, 103, 106], "HSE06": [123, 124, 127]}}], "ESR_pattern's_standard_deviation_mT": {"whole": {"r²SCAN": 107.3, "LAK": 102.4, "HSE06": 112.8}, "without_the_nucleus_that_adds_most": {"r²SCAN": 71.1, "LAK": 72.6, "HSE06": 71.9}}, "run_times": ["r²SCAN single point with spin, and hyperfine couplings, in VASP (170 atoms): 2,203 s on 16 vCPUs (Intel Xeon).", "LAK single point with spin, and hyperfine couplings, in VASP (170 atoms): 3,065 s on 16 vCPUs (AMD EPYC).", "HSE06 single point with spin, and hyperfine couplings, in VASP (170 atoms): 3,778 s on 32 vCPUs (AMD EPYC)."]}